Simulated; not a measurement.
{"formula": "Cr4Mn2Zn3C3", "space_group": "C2/c", "property": "magnetic ground state among collinear orders", "method": {"name": "r²SCAN", "program": "dft", "known_error": "On metals of V to Ni other than oxides and halides in our tests, it told rightly whether a magnet has a net moment or is an antiferromagnet in 82 of 96, made strong magnets' net moments 14% too large on average, and gave moments to 13 of 22 that have no magnetic order. Its competing phases and elements may have used any of our builds. Put on one zero, their energies agreed within 0.13 meV per atom in nine of ten, but about one magnetic run in fifty ended in another state."}, "notes": ["The moments are spins alone, and a site's is that within a sphere whose radius is about 0.4 of its atom's shortest bond.", "A label such as Cr1 counts that element's sites, in the structure's order.", "The polarisation is averaged over about 0.1 eV.", "Moments that are too large can reverse the polarisation's sign, as they do in iron.", "r²SCAN puts the magnetic metals Cr, Fe and Co too low in energy beside many of their compounds, so one that has been made can seem unstable, most of all where that element is among its competing phases.", "In our tests r²SCAN made most magnetic metals' net moments too large, a few by over half. A weak moment can be several times too large, and even a large one may not be real."], "caution": "Some of these results are doubtful; see the notes after them.", "structure": {"cell": {"a": 8.697, "b": 5.006, "c": 13.242, "beta": 102.68}, "sites": [["Cr", "8f", 0.1107, 0.0858, 0.0818], ["Cr", "8f", 0.2239, 0.0826, 0.4182], ["Mn", "8f", 0.0528, 0.4178, 0.9123], ["Zn", "4e", 0, 0.92, 0.25], ["Zn", "8f", 0.1687, 0.4151, 0.2505], ["C", "4c", 0.25, 0.25, 0], ["C", "8f", 0.0832, 0.2502, 0.4999]], "relaxed_in": "r²SCAN", "starting_structure": "a calculated one from the Open Quantum Materials Database"}, "values": {"magnetic_order": "ferrimagnetic", "kind_of_order_is_decided_in_this_method": true, "net_moment_μB_per_formula_unit": 5.76, "magnetisation_T": 0.48, "site_moments_μB": {"Cr1": [1.8, -1.72], "Cr2": [1.8, -1.71], "Mn": [2.96, 2.64], "Zn1": [-0.03, -0.06], "Zn2": [-0.03, -0.06], "C1": -0.09, "C2": -0.1}, "spin_polarisation_at_fermi_level_percent": 57, "list_of_orders": [{"order": "Cr opposed to Mn (spins opposed in none of the Cr2–Cr2 pairs at 2.67 Å, none of the Cr1–Cr1 pairs at 2.67 Å, none of the Cr1–Cr2 pairs at 2.68 Å, all of the Cr1–Mn pairs at 2.74 Å and none of the Cr1–Cr2 pairs at 4.37 Å) (1.3 μB on Cr)", "energy_meV_per_magnetic_atom": 0}, {"order": "the ground state's order (spins opposed in all of the Cr2–Cr2 pairs at 2.67 Å, all of the Cr1–Cr1 pairs at 2.67 Å, all of the Cr1–Cr2 pairs at 2.68 Å, half of the Cr1–Mn pairs at 2.74 Å and none of the Cr1–Cr2 pairs at 4.37 Å)", "energy_meV_per_magnetic_atom": 3.7}, {"order": "spins opposed in all of the Cr2–Cr2 pairs at 2.67 Å, all of the Cr1–Cr1 pairs at 2.67 Å, all of the Cr1–Cr2 pairs at 2.68 Å, half of the Cr1–Mn pairs at 2.74 Å and all of the Cr1–Cr2 pairs at 4.37 Å", "energy_meV_per_magnetic_atom": 10.9}]}, "ground_state": {"method": "r²SCAN", "program": "dft", "energy_above_hull_meV_per_atom": 50}, "notes_on_the_results": {"notes": ["By their coarse meshes of k-points, the list's energies can be several meV off.", "Spins are opposed in all of the Cr2–Cr2 pairs at 2.70 Å and in all of the Cr1–Cr2 pairs at 2.70 Å.", "This is the lowest state found from 75 collinear starts. The list's distances and energies, per Cr or Mn atom, are from rougher runs with fewer k-points, on the structure relaxed from parallel spins. With the two compared states relaxed and with the full k-points, this state lies 15.9 meV per Cr or Mn atom below the state that parallel spins led to. The order that is lowest in the list ends 15.9 meV per Cr or Mn atom above this one. Some spins of a parallel start turned over by themselves, so there is no relaxed parallel state to compare with. The list leaves out further states, from +13.1 up.", "By our own fit to the orders' energies, the couplings compete. So a non-collinear order, which this search leaves out, may be lower.", "In its magnetic order, a distortion shifts atoms by up to 0.04 Å, which is averaged out in the structure that is given."]}}